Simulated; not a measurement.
{"formula": "Sr2SnS5", "space_group": "P2_12_12", "property": "Bader charges", "method": {"name": "r²SCAN, with Bader's analysis of the density", "program": "our DFT code", "known_error": "In our tests on over 100 crystals, our DFT code's and VASP's mean charges of an element differed by 0.01 e in the median, and by about 0.3 e at most, in perchlorates, where our DFT code's match a calculation with all the electrons."}, "notes": ["Sites are numbered by element in the order of the structure's list, and are given only where an element's atoms differ by 0.05 e or more.", "A Bader charge is not an oxidation state: in a salt it's usually smaller, and in an alloy it also counts how the atoms share the space.", "Our own script averages the atoms' charges, and gives any maximum of the density on a bond between two like atoms of a non-metal or metalloid to those atoms.", "The values leave out spin–orbit coupling.", "The remaining notes are on the crystal's structure and ground state.", "The gap in r²SCAN is typically 20 to 30% too narrow, by our tests."], "values": {"mean_charges_e": {"Sr": 1.55, "Sn": 1.64, "S": -0.95}, "charges_of_unlike_sites_e": {"S1": -0.25, "S2": -1.1, "S3": -0.66, "S4": -1.06, "S5": -1.18, "S6": -1.16}, "mean_basin_volumes_Å3": {"Sr": 18.2, "Sn": 16.4, "S": 27.6}}, "structure": {"cell": {"a": 11.767, "b": 15.806, "c": 4.102}, "sites": [["Sr", "4c", 0.1228, 0.1785, 0.4896], ["Sr", "4c", 0.2479, 0.9291, 0.4761], ["Sn", "4c", 0.0631, 0.631, 0.9465], ["S", "2a", 0, 0, 0.2641], ["S", "2b", 0, 0.5, 0.6031], ["S", "4c", 0.0511, 0.8965, 0.9868], ["S", "4c", 0.1135, 0.7269, 0.494], ["S", "4c", 0.1346, 0.3219, 0.0161], ["S", "4c", 0.2498, 0.0689, 0.9694]], "relaxed_in": "r²SCAN", "starting_structure": "a calculated one from the Materials Project"}, "ground_state": {"method": "r²SCAN", "program": "our DFT code", "energy_above_hull_meV_per_atom": 10, "magnetic_order": "none"}, "notes_on_the_results": {"notes": ["The remaining notes are on the crystal's structure and ground state.", "The crystal lies 10 meV per atom above another structure of this formula, one built by analogy with a form of Sr₂SnSe₅, in space group P2_12_12 too but with its atoms arranged differently."]}, "run_times": {"this_property": ["Our DFT code, r²SCAN single point with Bader charges (32 atoms, 60 k-points): 32 s on 16 vCPUs (AMD EPYC)."]}}